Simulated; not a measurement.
{"formula": "Hf5Sb", "space_group": "C2/m", "property": "Mössbauer parameters", "of": {"nucleus": "121Sb"}, "method": {"name": "r²SCAN", "program": "dft", "known_error": "In our tests its isomer shifts missed 16 measured ones by 0.5 mm/s on average, and its quadrupole couplings missed 83 measured ones of various elements, three of them Sb's, by 10% in the median."}, "notes": ["The parameters are for atoms at rest. Velocities are for the γ ray of 37.13 keV. The coupling is eQVzz, for the ground level's tabulated quadrupole moment Q of −543 mb (Stone, IAEA, INDC(NDS)-0833, 2021).", "The isomer shift is against InSb, from the density at the nucleus by a straight line that is fitted to the measured shifts of 16 sites. In our tests that line put InSb itself at +0.47 mm/s, and not at zero. How well it ranks similar crystals hasn't been tested.", "Spin–orbit coupling is left out, which can move the gradients at and beside Hf and Sb. In our tests it moved some heavy elements' by next to nothing, and Bi's in Bi₂Se₃ by over half."], "values": {"sites": {"Sb": {"isomer_shift_mm_per_s": 2.42, "quadrupole_coupling_mm_per_s": 2.23, "Vzz_1e21_V_per_m2": -5.08, "asymmetry": 0.05, "Vzz_axis": "along b"}}}, "structure": {"cell": {"a": 10.386, "b": 4.075, "c": 6.546, "beta": 108.1}, "sites": [["Hf", "2a", 0, 0, 0], ["Hf", "4i", 0.3311, 0, 0.1603], ["Hf", "4i", 0.3311, 0, 0.668], ["Sb", "2c", 0, 0, 0.5]], "relaxed_in": "r²SCAN", "starting_structure": "a calculated one from the Alexandria database"}, "ground_state": {"method": "r²SCAN", "program": "dft", "energy_above_hull_meV_per_atom": 75, "magnetic_order": "none"}, "notes_on_the_results": {"notes": ["By Löwdin's projections, Sb's valence shell holds 1.44 s and 3.67 p electrons, of which the p orbital along the axis of Vzz holds 1.25 electrons, and the two across it 1.21 each on average. These counts move charge from anions to cations, so they compare only between sites with like neighbours, and to about 0.03 electron. In our tests an imbalance of under 0.2 electron followed the gradient poorly. In a few test crystals an s electron was worth about −19 mm/s of shift, and a p electron +1."]}, "run_times": {"this_property": ["r²SCAN single point with electric field gradients, 2 runs (6 atoms): 25 s (1,536 k-points) and 55 s (3,240 k-points) on 16 vCPUs (AMD EPYC).", "r²SCAN single point (6 atoms, 672 k-points): 40 s on 4 vCPUs (AMD EPYC).", "Together these used 24 vCPU-minutes."]}}